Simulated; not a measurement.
{"formula": "ScMg5Ga6", "space_group": "Immm", "property": "electric field gradients and quadrupole couplings", "method": {"name": "r²SCAN", "program": "dft", "known_error": "In our tests on 74 crystals, 83 quadrupole couplings of various elements lay typically 10% from the measured ones, and within 25% four times in five, though small ones can be far off."}, "notes": ["The gradients are for atoms at rest. Vzz is the tensor's principal value of largest size. A coupling is the size of eQVzz/h, for the isotope's tabulated quadrupole moment Q (Stone, IAEA, INDC(NDS)-0833, 2021). A site's number counts its element's sites in the structure's order."], "caution": "Some of these results are doubtful; see the notes after them.", "values": {"sites": {"Sc": {"Vzz_1e21_V_per_m2": -0.32, "asymmetry": 0.43, "isotope": "45Sc", "quadrupole_coupling_size_MHz": 1.72, "highest_NQR_line_MHz": 0.361}, "Mg1": {"Vzz_1e21_V_per_m2": 0.21, "asymmetry": 0.92, "isotope": "25Mg", "quadrupole_coupling_size_MHz": 1.03, "highest_NQR_line_MHz": 0.275}, "Mg2": {"Vzz_1e21_V_per_m2": 0.18, "asymmetry": 0.44, "isotope": "25Mg", "quadrupole_coupling_size_MHz": 0.879, "highest_NQR_line_MHz": 0.254}, "Mg3": {"Vzz_1e21_V_per_m2": 0.39, "asymmetry": 0.22, "isotope": "25Mg", "quadrupole_coupling_size_MHz": 1.86, "highest_NQR_line_MHz": 0.552}, "Ga1": {"Vzz_1e21_V_per_m2": -4.99, "asymmetry": 0.97, "isotope": "69Ga", "quadrupole_coupling_size_MHz": 20.6, "highest_NQR_line_MHz": 11.8}, "Ga2": {"Vzz_1e21_V_per_m2": -5.45, "asymmetry": 0.07, "Vzz_axis": "at 21° to its shortest bond (to Mg)", "isotope": "69Ga", "quadrupole_coupling_size_MHz": 22.5, "highest_NQR_line_MHz": 11.3}}}, "structure": {"cell": {"a": 4.256, "b": 8.035, "c": 12.869}, "sites": [["Sc", "2a", 0, 0, 0], ["Mg", "2d", 0.5, 0, 0.5], ["Mg", "4i", 0, 0, 0.3342], ["Mg", "4j", 0.5, 0, 0.1715], ["Ga", "4h", 0, 0.2553, 0.5], ["Ga", "8l", 0, 0.2467, 0.167]], "relaxed_in": "r²SCAN", "starting_structure": "a calculated one from the Alexandria database"}, "ground_state": {"method": "r²SCAN", "program": "dft", "energy_above_hull_meV_per_atom": 57, "magnetic_order": "none"}, "notes_on_the_results": {"notes": ["By Löwdin's projections, Ga1's p orbital along the axis of Vzz holds 1.10 electrons, and the two across it 0.80 each on average; Ga2's p orbital along the axis of Vzz holds 1.10 electrons, and the two across it 0.86 each on average. These counts move charge from anions to cations, so they compare only between sites with like neighbours, and to about 0.03 electron. In our tests such counts followed large changes of a gradient, but not always those of about 10%.", "At Sc, Mg1, Mg2 and Mg3, a coarser mesh of k-points may change the gradient by up to a quarter, or by 0.04 × 10²¹ V/m² where it is small.", "Where the asymmetry is near 1, Vzz's sign and axis say little."]}, "run_times": {"this_property": ["r²SCAN single point with electric field gradients (12 atoms, 864 k-points): 16 s on 16 vCPUs (AMD EPYC).", "r²SCAN single point with electric field gradients (12 atoms, 384 k-points): 29 s on 4 vCPUs (AMD EPYC).", "r²SCAN single point (12 atoms, 384 k-points): 38 s on 4 vCPUs (AMD EPYC).", "Together these used 8.7 vCPU-minutes."]}}